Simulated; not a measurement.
{"formula": "Ba4HfO6", "space_group": "R-3c", "property": "surface energy and band edges", "of": {"face": "(1 0 -1 1)", "terminations": ["O, with 2 Ba at 0.16 Å beneath it as cut", "Ba, with O at 0.28 Å beneath it as cut"]}, "method": {"name": "r²SCAN on a slab, with HSE06 for the band edges that are marked so", "program": "dft", "known_error": "In our tests on ten faces, ionisation energies were on average 0.4 eV off in HSE06 and 0.8 in r²SCAN, and up to 1.1 and 1.7 too low (MgO), and seven faces' affinities 0.3 and 0.4 eV off on average, and up to 0.9 and 1.2; the surface energy is untested."}, "notes": ["The cut breaks 22.0 Ba–O (2.63 to 2.96 Å) and 1.8 Hf–O (2.12 Å) bonds per nm², for the two new faces together.", "The slab's two sides differ, so its energy and stress are their means, and any pair of numbers is in the order of the terminations.", "The slab is bare and stoichiometric. A learned potential (PET-OMat) chose its cut and starting positions, from which r²SCAN relaxed it, with its middle held. A reconstruction may have been missed.", "The values leave out spin–orbit coupling.", "The remaining notes are on the crystal's structure and ground state.", "The gap in r²SCAN is typically 20 to 30% too narrow, by our tests."], "structure": {"cell": {"a": 10.391, "c": 12.909}, "sites": [["Ba", "6a", 0, 0, 0.25], ["Ba", "18e", 0.3612, 0, 0.25], ["Hf", "6b", 0, 0, 0], ["O", "36f", 0.0229, 0.1762, 0.4043]], "relaxed_in": "r²SCAN", "starting_structure": "a calculated one from the Alexandria database", "slab": {"atoms": 66, "thickness_A": 22.1, "surface_cell": {"a": 7.38, "b": 7.38, "gamma": 90.5}}}, "values": {"mean_surface_energy_J_per_m2": 0.83, "ionisation_energy_eV": [3.23, 3.98], "electron_affinity_eV": [-0.28, 0.46], "ionisation_energy_hse06_eV": [3.86, 4.59], "electron_affinity_hse06_eV": [-0.66, 0.08], "mean_tensile_surface_stress_averaged_over_directions_N_per_m": 0.6, "outer_atoms_move_out_from_slab_middle_A": [{"O": -0.08}, {"Ba": -0.27}]}, "ground_state": {"method": "r²SCAN", "program": "dft", "energy_above_hull_meV_per_atom": 58, "magnetic_order": "none"}, "notes_on_the_results": {"notes": ["The slab's lowest empty level lies 0.9 eV below the crystal's conduction band. It isn't counted as a state of the face, since it is bound by under 0.7 eV, if at all, and so probably spreads into the vacuum."]}, "run_times": {"this_property": ["The learned potential PET-OMat, first guess at the structure, which DFT may not use (22 atoms): 10 s on 4 vCPUs (AMD EPYC).", "The learned potential PET-OMat, screening and relaxations of candidate slabs, 3 runs (at most 128 atoms): from 4.7 min (1 face) to 10 min (12 faces) on 16 vCPUs (AMD EPYC), summing to 20 min.", "r²SCAN relaxation in a fixed cell, 11 runs (cell with vacuum): from 20 s (44 atoms, 6 k-points, 5 steps) to 92 s (66 atoms, 9 k-points, 9 steps) on 16 vCPUs (AMD EPYC), summing to 9.0 min.", "r²SCAN single point, 17 runs: from 12 s (44 atoms, 4 k-points, cell with vacuum) to 43 s (88 atoms, 4 k-points, cell with vacuum) on 16 vCPUs (AMD EPYC), summing to 7.5 min.", "r²SCAN single point, 6 runs: from 19 s (22 atoms, 36 k-points) to 55 s (44 atoms, 4 k-points, cell with vacuum) on 4 vCPUs (AMD EPYC), summing to 3.6 min.", "r²SCAN single point with band energies, 5 runs (66 atoms, cell with vacuum): from 56 s (6 k-points, bands at 17 k-points) to 1.8 min (9 k-points, bands at 20 k-points) on 16 vCPUs (AMD EPYC), summing to 6.7 min.", "r²SCAN single point with band energies (22 atoms, 3×3×3 k-mesh, bands at 1 k-point): 12 s on 4 vCPUs (AMD EPYC).", "HSE06 single point with band energies (22 atoms, 3×3×3 k-mesh, bands at 1 k-point): 24 s on 16 vCPUs (AMD EPYC).", "HSE06 single point, 5 runs (44 atoms, 4 k-points, cell with vacuum): 71 to 92 s each on 16 vCPUs (AMD EPYC), summing to 6.6 min.", "Together these used 14 vCPU-hours.", "These runs were for 6 cuts of its faces together."]}}